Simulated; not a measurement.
{"subject": "Diffusion of one Sn adatom on bare ZrN(100)", "series": ["Adatoms on bare ZrN(100), in which the adatom changes", "Sn adatoms on bare faces of compounds and semiconductors, in which the substrate changes"], "substrate": "The cell has Zr₃₆N₃₆ and one adatom, in 9.71 × 9.71 Å at 90°, and is 22.4 Å high. The slab was cut from the bulk crystal, with 4 atomic layers. The lowest 2 are held at the bulk's places. Its lattice constants are r²SCAN+rVV10's. The clean slab was relaxed in each semilocal method, also from one random shake, which found nothing lower by over 0.02 eV.", "method": {"r²SCAN+rVV10": "Plane-wave PAW in the DFT code, with a cutoff of 510 eV (the middle of a smooth one), 3 × 3 k-points centred on Γ, Gaussian smearing of 0.15 eV extrapolated to zero, and a dipole correction. Sites and saddles were run without spin, unless a test of each found a lower magnetic state. Each site and saddle is converged to 0.03 eV/Å on DFT's own forces, and each saddle's DFT curvature along its path is negative or nearly zero, unless a doubt says otherwise. Forces had an SCF tolerance of 1e-6 eV an atom, which is looser than the default. Each energy had the default, and the program's search for lower electronic states.", "rev-vdW-DF2": "Converged in the same way in the same cell, with a cutoff of 510 eV. Its points began at r²SCAN+rVV10's, and it had no search of its own for other sites or paths.", "RPBE": "Converged in the same way in the same cell, with a cutoff of 510 eV. Its points began at r²SCAN+rVV10's, and it had no search of its own for other sites or paths.", "search": "The learned potential PET-MAD-S v1.6.0 and then PET-OMAD-S v1.0.0, corrected to this case's 17 r²SCAN+rVV10 points, proposed the structures. From 6 unlike places it found 1 site and traced 1 path between sites. Exchange with the surface's atoms isn't covered. Every energy here is DFT's, but which sites a saddle joins, and the stability of each point in other directions, rest on that corrected potential.", "left_out": "The energies have no zero-point or thermal part, and no spin–orbit coupling. The cell is neutral, and the surface has no defects but those named."}, "known_errors": ["Against 87 measured barriers on flat faces, mostly of metals, r²SCAN+rVV10's median error is 26% (0.08 eV), more often too high than too low, which misses our mark of 20%. Between cases that share an adatom or a substrate and differ by over 0.1 eV, it has the right order in 169 of 186 pairs, with a mean error of 47% of the mean difference. The measurements have errors too, and those of different laboratories sometimes differ severalfold. Only 9 of them aren't on metals (Ge(001), Si(001), TiO2(110), graphene), and there the median error is 31% (0.09 eV), or 26% in PBEsol.", "Against 26 measured adsorption energies of metal atoms, nearly all on metals, r²SCAN+rVV10's median error is 26% (0.53 eV; always guessing the measured median gives 15%), and it binds too strongly in 21. That misses our mark of 10%.", "A harder search from other starts, begun on another potential, was made for 19 random cases of this sort (4 slower ones, on the less symmetric faces above all, had not ended, and may do worse). It changed 1 of 18 barriers by over 0.03 eV (+0.12 eV), and 3 more had a value in only one of the searches. Rearranged structures are only met by chance, and it met one over 0.1 eV below the usual search's lowest in 4 of those cases. In one its lowest site was 0.1 eV (3%) lower.", "Thicker or wider slabs of this sort weren't tried with an adatom."], "meanings": "An adsorption energy is from the clean slab and the free atom, and is negative where the atom binds. A barrier for hopping is the highest saddle on the lowest route that was found from the adatom's lowest site to a copy of it, less that site's energy. A structure counts as rearranged, and not as a site, if an atom of the slab has left its place, or if the adatom lies over 2 Å below where it would touch the slab from above (by covalent radii).", "doubts": ["Some of these results are doubtful; see the notes after them."], "energies_eV": {"barrier for hopping, in the easiest direction": {"r²SCAN+rVV10": 1.468, "rev-vdW-DF2": 1.229, "RPBE": 1.177}, "adsorption energy": {"r²SCAN+rVV10": -3.886, "rev-vdW-DF2": -3.557, "RPBE": -2.87}}, "agreement_between_methods": ["The barrier for hopping spans 0.291 eV among these 3 methods, or 23% of their mean size.", "The adsorption energy spans 1.016 eV among these 3 methods, or 30% of their mean size.", "They agree on the sign of each energy that more than one of them gives."], "rates_per_second": {"about": "At 25, 100, 250 and 400 °C, for crossing one copy of that saddle from the site that its barrier counts from, by transition-state theory with no tunnelling or recrossing. Every method takes r²SCAN+rVV10's prefactors, which treat the adatom alone, on a held slab, as a quantum harmonic oscillator. The prefactors haven't been checked against measurements, and an error of 0.1 eV in a barrier changes a rate 49-fold at 25 °C and 5.6-fold at 400 °C.", "hopping, in the easiest direction": {"prefactor": "4.0e12, 4.0e12, 4.0e12, 4.0e12 (from vibrations of 2.6, 2.6 and 4.7 THz at the site, and 2.7 and 3.0 THz across the saddle)", "r²SCAN+rVV10": "6.2e-13, 6.0e-8, 2.9e-2, 4.1e1", "rev-vdW-DF2": "6.8e-9, 1.0e-4, 5.8e0, 2.5e3", "RPBE": "5.2e-8, 5.1e-4, 1.8e1, 6.1e3", "fastest_over_slowest": "8.3e4, 8.5e3, 6.4e2, 1.5e2"}}, "routes_in_r²SCAN+rVV10": {"barrier for hopping, in the easiest direction": "Routes of this height span the whole plane. On the corrected potential one of them has 1 move, of 3.2 Å, and advances by (-3.2, 0.0) Å."}, "sites_and_saddles_in_r²SCAN+rVV10": {"lowest site": {"nearest_neighbours_A": "1 N at 2.23, 4 Zr at 3.12", "height_over_the_clean_slab's_outermost_atom_A": 2.04, "most_displaced_atom_of_the_slab": "N, by 0.19 Å", "adatom's_Bader_charge_e": -0.55, "adatom's_Hirshfeld_moment_muB": 0.0, "change_in_the_work_function_eV": 0.99, "atoms_around_the_adatom_A": "Sn 0.00 0.00 0.00; N 0.00 0.00 -2.23; Zr 1.65 -1.65 -2.08; Zr -1.65 -1.65 -2.08; Zr 1.65 1.65 -2.08; Zr -1.65 1.65 -2.08; N 0.00 3.26 -2.11; N 3.26 0.00 -2.11; N -3.26 0.00 -2.11; N 0.00 -3.26 -2.11"}, "saddle of the hop": {"energy_over_the_lowest_site_eV": 1.468, "nearest_neighbours_A": "2 Zr at 2.93", "height_over_the_clean_slab's_outermost_atom_A": 2.36, "most_displaced_atom_of_the_slab": "Zr, by 0.12 Å", "adatom's_Bader_charge_e": -0.45, "adatom's_Hirshfeld_moment_muB": 0.26, "cell's_moment_muB": 0.55, "change_in_the_work_function_eV": 1.11, "adatom's_rough_share_of_the_motion_along_the_path": 0.87, "atoms_around_the_adatom_A": "Sn 0.00 0.00 0.00; Zr 0.00 -1.68 -2.40; Zr 0.00 1.68 -2.40; N 1.70 0.00 -2.41; N -1.70 0.00 -2.41; N 1.62 -3.25 -2.39; N 1.62 3.25 -2.39; N -1.62 3.25 -2.39; N -1.62 -3.25 -2.39; Zr 3.24 1.62 -2.49; Zr 3.24 -1.62 -2.49; Zr -3.24 1.62 -2.49; Zr -3.24 -1.62 -2.49"}}, "clean_surface": {"work_function_eV": {"r²SCAN+rVV10": 2.27, "rev-vdW-DF2": 2.72, "RPBE": 2.16}, "top_layer's_d_band_centre_from_the_Fermi_level_eV": {"r²SCAN+rVV10": {"Zr": 1.39}}}, "free_atom": {"moment_muB": {"r²SCAN+rVV10": 2.0, "rev-vdW-DF2": 2.0, "RPBE": 2.0}, "has_fractional_occupations_in": ["rev-vdW-DF2"]}, "notes_on_the_results": {"doubts": ["For the lowest site, saddle of the hop and clean slab, the program warned in r²SCAN+rVV10 that some electron density remains in the middle of the vacuum.", "For the lowest site, saddle of the hop and clean slab, the program warned in rev-vdW-DF2 that some electron density remains in the middle of the vacuum.", "For the lowest site, saddle of the hop and clean slab, the program warned in RPBE that some electron density remains in the middle of the vacuum."]}, "run_times": ["r²SCAN+rVV10 relaxation of a clean slab (72 atoms): 314 s on 16 vCPUs (AMD EPYC).", "search for sites and paths on the learned potential PET-MAD-S v1.6.0 (73 atoms): 62 s on 8 vCPUs (Intel Xeon).", "r²SCAN+rVV10 single points that steer the search in the DFT code, 2 runs (73 atoms): 13 to 22 s each on one H100.", "search for sites and paths on the learned potential PET-OMAD-S v1.0.0, corrected to the DFT points so far, 2 runs (73 atoms): 245 to 307 s each on 8 vCPUs (AMD EPYC, Intel Xeon).", "r²SCAN+rVV10 points that settle a minimum, and its search for lower states, in the DFT code (73 atoms): 41 s on one H100.", "r²SCAN+rVV10 points that settle a saddle, and its search for lower states, in the DFT code (73 atoms): 119 s on one H100.", "r²SCAN+rVV10 single point of a clean slab, with the search for lower states, in the DFT code (72 atoms): 300 s on 16 vCPUs (AMD EPYC).", "r²SCAN+rVV10 states of a free atom in the DFT code (1 atoms): 259 s on 8 vCPUs (AMD EPYC).", "r²SCAN+rVV10 single points for the adatom's vibrations in the DFT code, 2 runs (73 atoms): 23 to 38 s each on one H100.", "rev-vdW-DF2 relaxation of a clean slab, 2 runs (72 atoms): 18 to 188 s each on 16 vCPUs (AMD EPYC).", "rev-vdW-DF2 single point of a clean slab, with the search for lower states, in the DFT code (72 atoms): 168 s on 16 vCPUs (AMD EPYC).", "rev-vdW-DF2 states of a free atom in the DFT code (1 atoms): 86 s on 8 vCPUs (AMD EPYC).", "rev-vdW-DF2 points that settle a minimum, and its search for lower states, in the DFT code (73 atoms): 30 s on one H100.", "rev-vdW-DF2 points that settle a saddle, and its search for lower states, in the DFT code (73 atoms): 34 s on one H100.", "RPBE relaxation of a clean slab, 2 runs (72 atoms): 15 to 161 s each on 16 vCPUs (AMD EPYC).", "RPBE single point of a clean slab, with the search for lower states, in the DFT code (72 atoms): 232 s on 16 vCPUs (AMD EPYC).", "RPBE states of a free atom in the DFT code (1 atoms): 86 s on 8 vCPUs (AMD EPYC).", "RPBE points that settle a minimum, and its search for lower states, in the DFT code (73 atoms): 26 s on one H100.", "RPBE points that settle a saddle, and its search for lower states, in the DFT code (73 atoms): 64 s on one H100."]}